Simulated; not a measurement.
{"formula": "NiPd3Sn2", "space_group": "Ibam", "property": "optical response and colour of a metal", "method": {"name": "r²SCAN", "program": "dft", "known_error": "In our tests on 21 metals, its reflectance near 633 nm missed the measured one by 4 percentage points in the median, but by 19 to 28 in copper, TiN and AuAl₂, and in an earlier test by 38 in VN."}, "notes": ["The spectrum is that of independent particles, without local fields or spin–orbit coupling. The free electrons' damping isn't calculated, but taken as 0.1 eV. The transitions between bands are smeared by 0.1 eV, and their lifetimes, which would smooth peaks and dips, are left out.", "A reflectance is a flat surface's at normal incidence, and the colour is that of its mirror reflection in daylight. They and ε are means over polarisations. The film is free-standing and has that mean ε, and the sunlight is AM1.5G. The sphere is far smaller than the wavelength, and a value for a range is a mean over photon energy.", "The lowest plasmon is taken as the first energy at which ε₁ rises through zero with an ε₂ under 2, or under 5 if that zero is sharp. The strongest peak of energy loss can lie far higher. Over 8 eV ε₁ often grazes zero, so the plasmon can be many eV wide, and another zero could have counted. Its energy hasn't been tested against measurement."], "structure": {"cell": {"a": 5.465, "b": 13.416, "c": 5.488}, "sites": [["Ni", "4a", 0, 0, 0.25], ["Pd", "4b", 0.5, 0, 0.25], ["Pd", "8j", 0.24, 0.3275, 0], ["Sn", "8j", 0.2303, 0.1313, 0]], "relaxed_in": "r²SCAN", "starting_structure": "a calculated one from the Alexandria database"}, "values": {"unscreened_plasma_energy_of_free_electrons_eV": 2.94, "least_unscreened_plasma_energy_over_polarisations_eV": 2.41, "polarisation_of_plasmon_and_onset": "along c", "lowest_plasmon_eV": 14.67, "interband_onset_eV": null, "reflectance_percent": {"450 nm": 50, "550 nm": 59, "633 nm": 61, "650 nm": 61}, "permittivity_at_633_nm": {"ε1": -6.6, "ε2": 20}, "interband_ε2": {"0.5 eV": 60, "0.75 eV": 55, "1 eV": 54, "1.25 eV": 56, "1.5 eV": 29, "2 eV": 19, "3 eV": 11, "5 eV": 6.4}, "plasmonic_quality_−ε1/ε2_at_633_nm": 0.34, "colour_CIELAB": {"L*": 81, "a*": -2, "b*": 8, "C*": 8}, "sunlight_absorbed_by_an_opaque_piece_percent": 37, "daylight_through_a_10_nm_film_percent": 25, "width_of_hyperbolic_range_eV": 0.0, "absorption_of_a_small_sphere_in_water_um2_per_um3": {"400 to 700 nm": 19, "700 to 1350 nm": 3.9}, "mean_interband_ε2_from_800_to_2500_nm": 52}, "ground_state": {"method": "r²SCAN", "program": "dft", "energy_above_hull_meV_per_atom": 61, "magnetic_order": "none"}, "notes_on_the_results": {"notes": ["The free electrons' plasma energy is 2.94 eV (3.0 along a, 2.4 along b and 3.3 along c). The plasmon is given for light polarised along c, where the crystal conducts best. That polarisation's ε₁ first rises through zero at 0.46 eV, but with an ε₂ of 79 that is too damped to count as a plasmon. The lowest zero that is sharp, or has little loss, is the plasmon at 14.67 eV.", "For light polarised along c, the ε₂ of the transitions between bands is already over 1 at 0.3 eV, the lowest energy that is looked at, so no onset is given. A clear window, in which it stays under 1 just above the plasmon, is looked for only where the plasmon lies under 5 eV.", "At 633 nm, depending on the polarisation, it reflects 60% along a, 63% along b and 60% along c, a contrast of 4 points by the unrounded values.", "The absorption of a small sphere of it in water has no strong, clear peak between 0.5 and 5 eV, but rises to 78 μm² per μm³ by 5 eV. The sphere's plasmon needs ε₁ near −3.5 and a small ε₂.", "From 0.31 eV to 1.24 eV, ε₁ is negative for one polarisation and positive for another, and that is the widest of several such stretches. But to count as hyperbolic it has to be larger in size than ε₂ in both, and no such range is 0.05 eV wide. Within that stretch it comes nearest at 0.41 eV, where ε is −32 + 83i along a, 21 + 53i along b and −13 + 80i along c."]}, "run_times": {"this_property": ["r²SCAN single point with independent-particle optics (12 atoms, 288 k-points, 144-point k-mesh for the optics, 202 bands, k·p interpolation between the k-points): 4.9 min on 4 vCPUs (Intel Xeon)."]}}